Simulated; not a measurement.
{"formula": "TiSnO3", "space_group": "P2_1/m", "property": "point defect", "of": {"defect": "interstitial Sn"}, "method": {"name": "HSE06 supercell at one k-point, with the atoms held where r²SCAN+rVV10 left them after a search in PBEsol, and corrected for its size", "program": "VASP 6.6.1, with our DFT code for the band gap and the permittivities, and pydefect 0.10.1 for the correction"}, "notes": ["Charges from +4 to 0 were calculated, in a supercell of 60 atoms whose images lie 9.6 Å apart. There, at one mean-value k-point, away from Γ, VASP relaxed 19 defect structures with PBEsol, and then, with r²SCAN+rVV10, the best at each charge that the defect held. A relaxation stops, often at its first step in the second functional, once it is predicted to gain under 4 meV more in the first or 8 meV in the second, and that gain is counted. One that runs out of steps may have up to 50 meV left. The size correction (after Kumagai and Oba) uses a static permittivity of 11 to 38 by axis.", "In such a compound of Ti, HSE06's gap may be too wide as well as too narrow, and the levels' depths err with it.", "The remaining notes are on the crystal's structure and ground state.", "The gap in r²SCAN+rVV10 is typically 20 to 30% too narrow, by our tests."], "caution": "Some of these results are doubtful; see the notes after them.", "values": {"host_band_gap_eV": 3.09, "stable_charges": [4, 2, 1, 0], "further_charges_may_be_stable": true, "transition_levels": [{"charges": "+4/+2", "above_valence_band_eV": 1.19, "below_conduction_band_eV": 1.9}, {"charges": "+2/+1", "above_valence_band_eV": 1.96, "below_conduction_band_eV": 1.13}, {"charges": "+1/0", "above_valence_band_eV": 2.48, "below_conduction_band_eV": 0.61}]}, "structure": {"cell": {"a": 6.151, "b": 3.658, "c": 6.702, "beta": 111.4}, "sites": [["Ti", "2e", 0.0178, 0.25, 0.1936], ["Sn", "2e", 0.4196, 0.25, 0.7225], ["O", "2e", 0.0532, 0.25, 0.902], ["O", "2e", 0.3091, 0.25, 0.3865], ["O", "2e", 0.8059, 0.25, 0.3269]], "relaxed_in": "r²SCAN+rVV10", "starting_structure": "a calculated one from the Alexandria database"}, "ground_state": {"method": "r²SCAN+rVV10", "program": "our DFT code", "energy_above_hull_meV_per_atom": 68, "magnetic_order": "none"}, "notes_on_the_results": {"notes": ["VASP then ran HSE06 on five of the defect's structures and on the perfect cell, with the atoms held. Those are the states that were stable in r²SCAN or might become so, and the hybrid hasn't tested any other charge. The valence-band top is the perfect cell's highest level, moved by r²SCAN's step from its k-point to the true top, and the gap of 3.1 eV is HSE06's by our DFT code. These values leave out spin–orbit coupling, which hardly changes the ground state's gap.", "As the Fermi level rises through the gap, the defect's charge goes from +4 to +2, then +1, then 0. (+4/+2) lies 1.19 eV above the valence-band top and 1.90 eV below the conduction-band bottom. It takes more than one electron at once (negative U), and there the charge +3 lies 0.30 eV higher. (+2/+1) lies 1.96 eV above the valence-band top and 1.13 eV below the conduction-band bottom. (+1/0) lies 2.48 eV above the valence-band top and 0.61 eV below the conduction-band bottom. No negative state was found to be stable in the gap.", "Counting from the valence-band top, the study from r²SCAN+rVV10's energies, in the same gap, has (+4/+2) at 1.05 eV; (+2/+1) at 1.87 eV; (+1/0) at 2.22 eV.", "At a charge of +2, it has 3 O at 2.11 to 2.33 Å, and one Ti atom has moved 2.2 Å away from it. At a charge of +1, with one unpaired electron and 57% of the atoms' spin on one Ti, it has 3 O at 2.10 to 2.29 Å, and one Ti atom has moved 2.1 Å away from it. At a charge of 0, it has 3 O at 2.07 to 2.51 Å, and one Ti atom has moved 2.0 Å away from it. At a charge of +4, it has 4 O at 1.99 to 2.23 Å, and one Ti atom has moved 1.8 Å away from it.", "At a charge of +1, HSE06 leaves a force of 0.7 eV/Å, net of any in the perfect cell, on an atom, so that state might gain up to some tenths of an eV by relaxing.", "No run was made at a negative charge, since the search stops where PBEsol shows no level of the defect's own for more electrons, so such a state isn't ruled out.", "Each charge's spin was chosen at a k-point that splits degenerate levels, and in PBEsol unless another came close there, so a higher one may be the true one. Only its likeliest places were calculated, so a lower one may have been missed. At a charge of +2, +1 and 0 it has pushed one Ti so far that it may have taken that atom's site, and left that atom as the interstitial. The two may then cost less apart. Only the nearest neighbours are listed, so longer bonds may be left out.", "The remaining notes are on the crystal's structure and ground state.", "Another structure of this formula, one from the Materials Project in space group R-3, lies 41 meV per atom below the crystal."], "on_the_method": {"known_error": "This sort of defect wasn't checked systematically, but donors' levels deeper than 0.1 eV were 0.3 eV from measured ones on average, and anion vacancies' 0.5 eV."}}, "run_times": {"this_property": ["Our DFT code, r²SCAN single point, 2 runs (10 atoms): 5 s (80 k-points) and 7 s (270 k-points) on 4 vCPUs (AMD EPYC).", "Our DFT code, r²SCAN single point with band energies, 2 runs (10 atoms, 80 k-points): 5 s (bands at 19 k-points) and 9 s (bands at 138 k-points) on 4 vCPUs (AMD EPYC).", "Our DFT code, HSE06 single point with band energies (10 atoms, 80 k-points, bands at 5 k-points): 61 s on 16 vCPUs (AMD EPYC).", "Our DFT code, r²SCAN single point with band energies (10 atoms, 128 k-points, bands at 4 k-points): 8 s on 4 vCPUs (AMD EPYC).", "Our DFT code, r²SCAN DFPT Γ-point phonons, permittivity and Born charges with their ground state (10 atoms, 96 k-points, further k-points of its own for the field's response): 33 s on 16 vCPUs (Intel Xeon).", "pydefect, finite-size charge corrections, 22 runs: 2 to 3 s each on 4 vCPUs, summing to 47 s.", "Its runs, timed or not, include those on the perfect crystal, and the semilocal search for the defect's structures."]}}